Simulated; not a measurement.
{"formula": "Ba2CaPd4Bi3", "space_group": "P-4m2", "property": "electric field gradients and quadrupole couplings", "method": {"name": "r²SCAN+rVV10", "program": "our DFT code", "known_error": "In our tests on 74 crystals, 83 quadrupole couplings of various elements lay typically 10% from the measured ones, and within 25% four times in five, though small ones can be far off."}, "notes": ["The gradients are for atoms at rest. Vzz is the tensor's principal value of largest size. A coupling is the size of eQVzz/h, for the isotope's tabulated quadrupole moment Q (Stone, IAEA, INDC(NDS)-0833, 2021, and for Bi arXiv:2503.19488). A site's number counts its element's sites in the structure's order. The gradients are calculated with harder PAW data than usual, which can change the gradients at elements other than Bi by about a tenth.", "Spin–orbit coupling is left out, which can move the gradients at and beside Bi. In our tests it moved some heavy elements' by next to nothing, and Bi's in Bi₂Se₃ by over half."], "caution": "Some of these results are doubtful; see the notes after them.", "values": {"sites": {"Ba": {"Vzz_1e21_V_per_m2": 3.51, "asymmetry": 0.87, "isotope": "137Ba", "quadrupole_coupling_size_MHz": 20.0, "highest_NQR_line_MHz": 11.2}, "Ca": {"Vzz_1e21_V_per_m2": 3.42, "asymmetry": 0.0, "isotope": "43Ca", "quadrupole_coupling_size_MHz": 3.38, "highest_NQR_line_MHz": 0.723}, "Pd1": {"Vzz_1e21_V_per_m2": 3.11, "asymmetry": 0.0, "isotope": "105Pd", "quadrupole_coupling_size_MHz": 49.7, "highest_NQR_line_MHz": 14.9}, "Pd2": {"Vzz_1e21_V_per_m2": 1.67, "asymmetry": 0.0, "isotope": "105Pd", "quadrupole_coupling_size_MHz": 26.6, "highest_NQR_line_MHz": 7.98}, "Pd3": {"Vzz_1e21_V_per_m2": 16.0, "asymmetry": 0.3, "isotope": "105Pd", "quadrupole_coupling_size_MHz": 256, "highest_NQR_line_MHz": 75.5}, "Bi1": {"Vzz_1e21_V_per_m2": 15.6, "asymmetry": 0.0, "Vzz_axis": "along c", "isotope": "209Bi", "quadrupole_coupling_size_MHz": 159, "highest_NQR_line_MHz": 26.5}, "Bi2": {"Vzz_1e21_V_per_m2": -11.0, "asymmetry": 0.4, "Vzz_axis": "at right angles to c", "isotope": "209Bi", "quadrupole_coupling_size_MHz": 113, "highest_NQR_line_MHz": 18.5}}}, "structure": {"cell": {"a": 4.81, "c": 11.302}, "sites": [["Ba", "2g", 0, 0.5, 0.2695], ["Ca", "1a", 0, 0, 0], ["Pd", "1c", 0.5, 0.5, 0.5], ["Pd", "1d", 0, 0, 0.5], ["Pd", "2g", 0, 0.5, 0.8639], ["Bi", "1b", 0.5, 0.5, 0], ["Bi", "2g", 0, 0.5, 0.6221]], "relaxed_in": "r²SCAN+rVV10", "starting_structure": "a calculated one from the Alexandria database"}, "ground_state": {"method": "r²SCAN+rVV10", "program": "our DFT code", "energy_above_hull_meV_per_atom": 31, "magnetic_order": "none"}, "notes_on_the_results": {"notes": ["By Löwdin's projections, Bi1's p orbital along the axis of Vzz holds 1.18 electrons, and the two across it 1.27 each on average; Bi2's p orbital along the axis of Vzz holds 1.19 electrons, and the two across it 1.14 each on average. These counts move charge from anions to cations, so they compare only between sites with like neighbours, and to about 0.03 electron. In our tests an imbalance of under 0.2 electron followed the gradient poorly.", "The gradient at Pd1, Pd2 and Pd3 is what is left of large parts that cancel. In our repeats of gradients over 0.3 × 10²¹ V/m² that passed our other checks, our DFT code's and VASP's sizes differed by over a quarter at 3 of 36 sites of Pd and 12 of 55 of Pt.", "At Ba, Ca, Pd1, Pd2 and Pd3, a coarser mesh of k-points may change the gradient by up to a quarter, or by 0.04 × 10²¹ V/m² where it is small.", "Where the asymmetry is near 1, Vzz's sign and axis say little."]}, "run_times": {"this_property": ["Our DFT code, r²SCAN+rVV10 single point with electric field gradients, 2 runs (10 atoms, 800 eV cutoff): 71 s (726 k-points) and 1.9 min (1,440 k-points) on 16 vCPUs (AMD EPYC).", "Our DFT code, r²SCAN+rVV10 single point (10 atoms, 300 k-points): 59 s on 4 vCPUs (AMD EPYC).", "Together these used 54 vCPU-minutes."]}}